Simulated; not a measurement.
{"formula": "NiNCl2", "space_group": "C2/m", "property": "effective masses", "method": {"name": "r²SCAN+U+rVV10 without spin–orbit coupling or phonons, as the bare bands' conductivity masses, averaged over each edge's carriers at 300 K", "program": "The DFT code and BoltzTraP2 26.3.1"}, "notes": ["The layers lie in the bc plane.", "A carrier's mass is the harmonic mean over directions.", "The distance to the next band is the least at one k-point, among the states within 0.1 eV of the edge.", "A density-of-states mass is that of one band with both spins which would hold as many carriers.", "The moments are held in their order, which a real crystal may have lost at 300 K. Another order, even of nearly the same energy, can halve or double a heavy mass.", "Values are capped at 50 mₑ. A heavier mass is only rough, and the interpolation's noise can make it far too light.", "These masses can depend strongly on the U, and with the same U two codes differed by a quarter in one of our tests. Real carriers in such a crystal may hop as small polarons, which are left out.", "Coordinates of k are in the reciprocal axes of the conventional cell.", "The remaining notes are on the crystal's structure and ground state.", "In our tests on five chlorides and bromides, the gap in r²SCAN with a U was up to 1.5 eV too narrow.", "r²SCAN+U+rVV10 can choose the wrong magnetic order, or give one to a crystal that really has none."], "caution": "Some of these results are doubtful; see the notes after them.", "values": {"electron_mass_mₑ": 4.6, "electron_masses_by_direction_mₑ": {"along b": 3.0, "along c": 3.3, "normal to the bc plane": "over 50"}, "electron_mass_within_layers_mₑ": 3.1, "electron_density_of_states_mass_mₑ": 14, "effective_density_of_conduction_states_at_300_K_per_cm3": 1.3e+21, "conduction_bottom_at": "near k = (0.42, 0, 0.42)", "distance_to_the_next_conduction_band_of_its_spin_eV": 0.0, "distance_to_the_conduction_bottom_of_the_other_spin_eV": 2.16, "hole_mass_mₑ": 2.4, "hole_masses_by_direction_mₑ": {"along c": 1.5, "along b": 1.7, "normal to the bc plane": "over 50"}, "hole_mass_within_layers_mₑ": 1.6, "hole_density_of_states_mass_mₑ": 3.6, "effective_density_of_valence_states_at_300_K_per_cm3": 1.7e+20, "valence_top_at": "Γ", "distance_to_the_next_valence_band_of_its_spin_eV": 0.0, "distance_to_the_valence_top_of_the_other_spin_eV": 0.66}, "structure": {"cell": {"a": 17.539, "b": 3.471, "c": 5.989, "beta": 87.88}, "sites": [["Ni", "4i", 0.2503, 0, 0.2491], ["N", "4i", 0.0014, 0, 0.4086], ["Cl", "4i", 0.1736, 0, 0.9252], ["Cl", "4i", 0.3256, 0, 0.5758]], "relaxed_in": "r²SCAN+U+rVV10 (U = 2.4 eV on Ni)", "starting_structure": "a calculated one from the Alexandria database"}, "ground_state": {"method": "r²SCAN+U+rVV10", "program": "dft", "energy_above_hull_meV_per_atom": 8, "magnetic_order": "ferromagnetic", "kind_of_order_is_decided_in_this_method": false}, "notes_on_the_results": {"notes": ["Electrons, whose edge lies at a point near k = (0.42, 0, 0.42): 2.95 mₑ along b, 3.32 along c and over 160 normal to the bc plane, with a harmonic mean of 4.64. Within the layers the mass runs from 2.95 mₑ along b to 3.32 along c, with a harmonic mean of 3.12. Their density-of-states mass, that of one band with both spins which would hold as many carriers as all their valleys do, is 14.1 mₑ. At the edge's own wavevector, the next band of its spin lies 0.08 eV higher. Among the states within 0.1 eV of the edge, that vertical distance falls to zero. The other spin's edge lies about 2.16 eV higher.", "Holes, whose edge lies at Γ: 1.53 mₑ along c, 1.67 along b and over 330 normal to the bc plane, with a harmonic mean of 2.39. Within the layers the mass runs from 1.53 mₑ along c to 1.67 along b, with a harmonic mean of 1.60. Their density-of-states mass, that of one band with both spins which would hold as many carriers as all their valleys do, is 3.56 mₑ. At the edge's own wavevector, the next band of its spin lies 0.01 eV lower. Among the states within 0.1 eV of the edge, that vertical distance falls to zero. The other spin's edge lies about 0.66 eV lower.", "The remaining notes are on the crystal's structure and ground state.", "The magnetic order is undecided, since the lowest states are too close to rank with confidence."], "on_the_method": {"known_error": "We have no test on magnets or on bands as narrow as its electrons', whose masses depend strongly on the functional and the U, and whose real carriers often hop as small polarons."}}, "run_times": {"this_property": ["r²SCAN+U+rVV10 single point with band energies, 6 runs (8 atoms, 240 k-points, spin-polarised): from 8 s (bands at 1 k-point) to 21 s (bands at 320 k-points) on 16 vCPUs (Intel Xeon), summing to 92 s.", "BoltzTraP2, band interpolation and Boltzmann transport (8 atoms, 8 bands, 608 irreducible k-points): 8 s on 4 vCPUs (Intel Xeon).", "Together these used 25 vCPU-minutes."]}}